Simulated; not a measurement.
{"material": "amorphous SiO₂/largely crystalline HfO₂ with an oxide layer of 75% Nb and 25% Be", "family": "dipole layers between amorphous silica and largely crystalline hafnia", "design": {"dopant": "Nb", "codopant": "Be", "share": 25}, "added_cations_1e14_per_cm2": {"Be": 1.81, "Nb": 5.44}, "method": "Learned potentials made this structure. NEP89 quenched the two films, and PET-MAD relaxed them, and then, with every mass set to 25 u, melted the middle of the stack at 5000 K, held it at 3200 K for 4.5 ps, cooled it to 1400 K in 9 ps and then to 100 K, and relaxed it. r²SCAN at 500 eV (PAW, Γ point, dipole correction) then relaxed it for up to 12 steps, towards 0.12 eV/Å. Atoms tagged 0 stayed where the potentials put them, and those tagged 2 moved as one body. The undoped stacks' and crystalline oxides' values were calculated beforehand in the DFT code, with the same PAW files. A threshold shift is the vacuum step of a blank, which is the same stack with a layer of HfO₂, less this stack's.", "check_against_measurements": "This method missed its check: for six elements, differences between mean shifts were 0.32 V off, where 0.25 was allowed and predicting no change gives 0.44. That supports a large change's direction, and not its size. The other quantities are unchecked. No measured shift was compared for Be. No measured shift was compared for Nb.", "limits": "There is no silicon channel, gate metal or fixed charge, and the layer was put at the interface by hand. The potentials have no explicit long-range electrostatics. PET-MAD's energies favour large dipoles more than r²SCAN's do, so it probably exaggerates differences between layers. The slab's free faces can set its gap. The melt's height is fixed by an assumed volume for each oxide, which the added thickness mostly repeats.", "note": "This is one small glass. Its step scatters from glass to glass by 0.6 to 1.2 V, depending on the layer, so only the mean of many is a prediction. A state's shares are as the DFT code divides it among the atoms, and another division would give other shares.", "zero_of_the_shifts": "The blank only adds HfO₂ to HfO₂, which should shift nothing, yet its vacuum step lies 0.26 ± 0.05 V from that of the stack with no layer, for an unknown cause. So the zero of these shifts is unsure by about that much, and those from the blank were mostly more negative than the measured ones. This layer's mean shift is negative from the blank and positive from the stack with no layer, so the calculation doesn't show which way it moves a threshold.", "threshold_shift_of_all_cells_V": {"mean": -0.161, "standard_error": 0.064, "cells": 128, "mean_from_the_stack_with_no_layer": 0.104}, "r2SCAN": {"vacuum_step_hafnia_less_silica_eV": -1.554, "slab_gap_eV": 3.479, "highest_filled_state_shares": {"Si": 0.03, "O": 0.94, "Hf": 0.01, "Nb": 0.01, "Be": 0.02}, "lowest_empty_state_shares": {"Si": 0.02, "O": 0.32, "Hf": 0.0, "Nb": 0.65, "Be": 0.0}, "threshold_shift_V": 0.081, "largest_force_left_eV_per_angstrom": 0.095, "dopants": {"Be": {"effective_coordination_number": 2.99, "oxygen_bond_angstrom": 1.553, "share_of_its_oxygens_on_Si": 0.17, "share_of_its_oxygens_on_Hf": 0.33}, "Nb": {"effective_coordination_number": 4.59, "oxygen_bond_angstrom": 1.902, "share_of_its_oxygens_on_Si": 0.24, "share_of_its_oxygens_on_Hf": 0.48}}, "Si_O_Si_bridges": 44, "oxygens_on_one_Si": 8, "O_O_bonds": 0}, "structure_from_the_learned_potentials": {"cell_angstrom": [10.5, 10.5, 29.0], "elements": "Si Si O O O O O Si O O Si O O O Si O O O Si O O Si Si O O O O Si O O O O Si O Si O Si O Si O O O O O Si O Si Si Si O O Si Si O O O O O O Si O O O O O Si O Si Si O Si O O O O Hf O Hf Hf Hf O O O O O O Hf Hf Hf O O O Hf Hf Hf O O O O O Hf O O O O Hf Hf O O Hf O Hf O O O Hf Hf O O O Hf Hf O O Hf O Hf Hf O Hf O Hf O O O O O O O O O O O O O O O Nb O O O O Nb O O Nb Be Nb O O Nb O Nb O O O Be O O", "tags": "0001110101000000110010010001101100011110110111111000000001011011000101102221221221121121121221121121222211112222121212121211112221221111111122221111111111111111111111111", "positions_angstrom": [[7.484, 8.54, 6.087], [7.099, 0.85, 6.075], [1.597, 6.34, 5.744], [2.435, 7.364, 12.273], [4.102, 4.976, 14.252], [8.385, 0.684, 11.286], [4.735, 9.194, 8.753], [0.396, 9.623, 13.297], [6.748, 2.186, 5.209], [0.482, 0.864, 10.797], [2.865, 2.581, 6.212], [6.34, 3.605, 7.319], [8.898, 7.745, 6.133], [1.711, 3.65, 5.775], [1.023, 4.974, 6.386], [5.766, 0.5, 6.975], [2.922, 4.838, 11.938], [8.406, 4.956, 12.377], [5.43, 6.338, 5.85], [4.28, 2.982, 5.572], [6.82, 2.683, 10.492], [6.027, 9.98, 8.225], [9.657, 0.68, 7.905], [7.386, 2.932, 14.479], [5.428, 6.012, 7.465], [2.886, 7.628, 7.701], [1.308, 4.886, 7.988], [4.038, 4.164, 12.866], [1.675, 6.259, 10.108], [9.919, 5.189, 6.194], [6.582, 0.268, 9.501], [0.431, 5.487, 12.293], [6.574, 5.019, 8.102], [10.076, 2.051, 8.7], [5.82, 3.424, 5.778], [9.789, 5.265, 9.94], [6.932, 1.117, 10.807], [5.887, 0.905, 12.05], [1.849, 5.985, 11.689], [6.456, 7.503, 5.421], [1.731, 3.047, 9.964], [9.961, 3.149, 11.258], [7.07, 8.876, 7.635], [0.61, 8.343, 14.209], [5.768, 3.901, 10.573], [6.482, 5.046, 9.699], [9.734, 4.736, 11.478], [2.702, 8.814, 11.642], [9.692, 10.382, 10.755], [3.097, 2.569, 7.811], [2.08, 8.963, 5.615], [1.762, 10.338, 6.446], [2.645, 7.499, 6.097], [8.332, 1.097, 7.095], [2.472, 10.2, 7.889], [7.482, 9.965, 5.275], [10.321, 6.966, 8.145], [2.412, 8.814, 10.052], [4.007, 6.961, 5.407], [0.543, 5.842, 9.064], [1.888, 9.952, 12.529], [2.395, 1.121, 5.691], [9.48, 10.072, 9.144], [4.371, 3.605, 9.814], [0.201, 0.15, 6.775], [9.241, 6.435, 7.024], [7.943, 5.784, 7.715], [0.306, 2.326, 10.148], [3.154, 8.936, 8.623], [9.975, 9.304, 11.94], [3.189, 2.567, 9.442], [5.884, 4.93, 5.123], [5.621, 4.15, 21.861], [5.623, 7.65, 21.854], [8.148, 0.657, 22.055], [0.361, 7.529, 19.584], [8.146, 7.655, 22.052], [4.364, 0.65, 23.438], [5.472, 0.634, 19.731], [9.614, 4.152, 23.45], [2.894, 7.647, 22.045], [1.565, 9.677, 16.318], [0.701, 2.693, 16.028], [0.374, 0.663, 21.857], [1.524, 2.364, 20.274], [1.52, 9.486, 20.011], [4.366, 4.148, 23.444], [8.001, 2.482, 18.327], [2.737, 9.661, 18.068], [5.654, 2.402, 23.818], [8.658, 1.847, 16.477], [0.37, 4.15, 21.867], [9.614, 7.653, 23.439], [8.074, 5.956, 18.637], [0.138, 4.266, 19.711], [3.215, 2.396, 23.873], [1.511, 0.956, 18.149], [3.053, 7.696, 15.035], [0.406, 9.405, 23.801], [5.68, 8.13, 14.671], [1.783, 9.401, 22.334], [0.372, 7.649, 21.856], [2.898, 0.653, 22.048], [3.216, 9.398, 23.859], [2.148, 7.724, 18.335], [0.145, 0.547, 19.733], [5.402, 4.193, 19.728], [3.948, 3.906, 18.239], [8.465, 5.908, 23.872], [9.618, 0.654, 23.442], [5.625, 0.66, 21.859], [1.778, 2.4, 22.347], [4.377, 9.414, 16.836], [5.654, 9.401, 23.806], [6.786, 7.65, 18.324], [7.03, 5.903, 22.343], [0.134, 0.783, 16.246], [8.146, 4.154, 22.064], [4.366, 6.318, 16.971], [3.216, 5.903, 23.87], [5.376, 7.661, 19.779], [7.033, 9.405, 22.342], [9.413, 5.884, 20.118], [1.583, 5.814, 20.221], [8.129, 9.313, 18.688], [6.724, 2.436, 20.127], [4.363, 7.648, 23.433], [1.778, 5.898, 22.346], [8.467, 9.404, 23.87], [2.676, 5.734, 18.147], [0.405, 5.905, 23.818], [7.03, 2.404, 22.349], [4.29, 9.327, 19.561], [6.977, 0.604, 18.353], [6.737, 9.416, 20.254], [3.551, 1.26, 10.392], [6.746, 5.871, 20.218], [9.269, 7.653, 18.228], [9.467, 9.373, 20.149], [4.005, 0.974, 18.237], [8.466, 2.403, 23.877], [5.654, 5.902, 23.81], [0.406, 2.4, 23.821], [2.895, 4.149, 22.061], [6.813, 4.211, 18.24], [5.492, 4.334, 12.109], [6.676, 0.421, 15.393], [4.052, 0.775, 12.249], [9.66, 0.002, 17.912], [9.263, 4.228, 17.992], [3.713, 2.579, 12.905], [4.246, 6.005, 19.631], [0.373, 4.478, 16.518], [9.466, 4.968, 15.272], [6.599, 5.71, 14.888], [4.508, 6.607, 15.195], [7.585, 1.673, 15.374], [5.202, 9.832, 15.262], [9.519, 2.331, 19.639], [0.519, 5.849, 18.085], [2.895, 2.405, 18.854], [4.209, 2.424, 20.244], [7.892, 4.663, 14.227], [1.531, 3.761, 18.248], [1.947, 5.292, 16.14], [4.036, 0.256, 14.147], [1.706, 8.5, 15.246], [10.404, 0.332, 14.289], [4.198, 9.381, 11.814]]}, "structure_after_r2SCAN": {"cell_angstrom": [10.5, 10.5, 29.0], "elements": "Si Si O O O O O Si O O Si O O O Si O O O Si O O Si Si O O O O Si O O O O Si O Si O Si O Si O O O O O Si O Si Si Si O O Si Si O O O O O O Si O O O O O Si O Si Si O Si O O O O Hf O Hf Hf Hf O O O O O O Hf Hf Hf O O O Hf Hf Hf O O O O O Hf O O O O Hf Hf O O Hf O Hf O O O Hf Hf O O O Hf Hf O O Hf O Hf Hf O Hf O Hf O O O O O O O O O O O O O O O Nb O O O O Nb O O Nb Be Nb O O Nb O Nb O O O Be O O", "tags": "0001110101000000110010010001101100011110110111111000000001011011000101102221221221121121121221121121222211112222121212121211112221221111111122221111111111111111111111111", "positions_angstrom": [[7.484, 8.54, 6.087], [7.099, 0.85, 6.075], [1.597, 6.34, 5.744], [2.646, 7.235, 12.205], [4.25, 4.786, 14.172], [8.453, 0.554, 11.306], [4.735, 9.194, 8.753], [0.506, 9.386, 13.175], [6.748, 2.186, 5.209], [0.529, 0.797, 10.766], [2.865, 2.581, 6.212], [6.34, 3.605, 7.319], [8.898, 7.745, 6.133], [1.711, 3.65, 5.775], [1.023, 4.974, 6.386], [5.766, 0.5, 6.975], [3.063, 4.733, 11.832], [8.521, 4.902, 12.39], [5.43, 6.338, 5.85], [4.28, 2.982, 5.572], [7.012, 2.626, 10.412], [6.027, 9.98, 8.225], [9.657, 0.68, 7.905], [7.62, 2.684, 14.352], [5.428, 6.012, 7.465], [2.886, 7.628, 7.701], [1.308, 4.886, 7.988], [4.124, 4.003, 12.783], [1.728, 6.224, 10.078], [9.919, 5.189, 6.194], [6.631, 0.228, 9.495], [0.581, 5.386, 12.27], [6.574, 5.019, 8.102], [10.076, 2.051, 8.7], [5.82, 3.424, 5.778], [9.831, 5.259, 9.961], [7.036, 1.065, 10.787], [5.949, 0.91, 11.996], [1.984, 5.886, 11.632], [6.456, 7.503, 5.421], [1.792, 2.978, 9.968], [10.038, 3.099, 11.253], [7.07, 8.876, 7.635], [0.744, 8.077, 14.038], [5.885, 3.777, 10.521], [6.503, 5.008, 9.699], [9.838, 4.686, 11.479], [2.844, 8.697, 11.59], [9.759, 10.289, 10.714], [3.097, 2.569, 7.811], [2.08, 8.963, 5.615], [1.762, 10.338, 6.446], [2.645, 7.499, 6.097], [8.332, 1.097, 7.095], [2.472, 10.2, 7.889], [7.482, 9.965, 5.275], [10.321, 6.966, 8.145], [2.426, 8.761, 10.04], [4.007, 6.961, 5.407], [0.559, 5.845, 9.061], [2.001, 9.799, 12.484], [2.395, 1.121, 5.691], [9.503, 10.042, 9.106], [4.487, 3.446, 9.782], [0.201, 0.15, 6.775], [9.241, 6.435, 7.024], [7.943, 5.784, 7.715], [0.358, 2.271, 10.134], [3.154, 8.936, 8.623], [10.094, 9.134, 11.806], [3.24, 2.482, 9.427], [5.884, 4.93, 5.123], [5.92, 3.738, 21.663], [5.923, 7.239, 21.656], [8.448, 0.245, 21.857], [0.642, 7.133, 19.394], [8.445, 7.243, 21.854], [4.664, 0.238, 23.24], [5.751, 0.217, 19.531], [9.914, 3.741, 23.252], [3.194, 7.235, 21.847], [1.789, 9.35, 16.133], [0.954, 2.354, 15.848], [0.673, 0.251, 21.658], [1.83, 1.961, 20.082], [1.824, 9.111, 19.817], [4.665, 3.736, 23.245], [8.29, 2.082, 18.17], [3.012, 9.278, 17.847], [5.954, 1.99, 23.62], [8.899, 1.484, 16.3], [0.669, 3.739, 21.669], [9.914, 7.242, 23.241], [8.373, 5.558, 18.442], [0.426, 3.867, 19.533], [3.514, 1.984, 23.674], [1.791, 0.592, 17.962], [3.212, 7.404, 14.908], [0.705, 8.993, 23.603], [5.843, 7.87, 14.381], [2.082, 8.989, 22.136], [0.672, 7.237, 21.658], [3.198, 0.242, 21.849], [3.515, 8.986, 23.661], [2.416, 7.349, 18.155], [0.44, 0.148, 19.553], [5.688, 3.795, 19.53], [4.234, 3.524, 18.047], [8.764, 5.497, 23.673], [9.917, 0.243, 23.243], [5.924, 0.249, 21.661], [2.078, 1.989, 22.148], [4.666, 9.078, 16.608], [5.953, 8.99, 23.607], [7.085, 7.243, 18.127], [7.33, 5.491, 22.145], [0.358, 0.469, 16.102], [8.445, 3.742, 21.866], [4.608, 6.077, 16.872], [3.515, 5.492, 23.671], [5.671, 7.249, 19.572], [7.332, 8.993, 22.144], [9.702, 5.492, 19.929], [1.877, 5.413, 20.028], [8.42, 8.911, 18.505], [7.018, 2.028, 19.934], [4.662, 7.236, 23.235], [2.077, 5.486, 22.148], [8.766, 8.992, 23.672], [2.959, 5.362, 17.982], [0.704, 5.493, 23.619], [7.33, 1.993, 22.15], [4.588, 8.909, 19.325], [7.251, 0.2, 18.168], [7.025, 8.999, 20.058], [3.585, 1.146, 10.337], [7.046, 5.464, 20.016], [9.568, 7.263, 18.037], [9.76, 8.97, 19.966], [4.284, 0.578, 18.056], [8.766, 1.991, 23.679], [5.953, 5.49, 23.612], [0.706, 1.988, 23.622], [3.194, 3.738, 21.863], [7.1, 3.801, 18.048], [5.598, 4.112, 12.074], [6.923, 0.132, 15.136], [4.125, 0.682, 12.189], [9.918, -0.354, 17.754], [9.566, 3.822, 17.833], [3.696, 2.445, 12.868], [4.535, 5.595, 19.477], [0.635, 4.132, 16.351], [9.658, 4.705, 15.205], [6.768, 5.446, 14.926], [4.718, 6.39, 15.087], [7.845, 1.377, 15.172], [5.43, 9.576, 15.026], [9.817, 1.93, 19.473], [0.794, 5.476, 17.915], [3.179, 2.021, 18.658], [4.504, 2.028, 20.048], [8.064, 4.442, 14.205], [1.805, 3.38, 18.068], [2.215, 4.925, 15.978], [4.19, 0.084, 14.062], [1.874, 8.199, 15.055], [10.502, 0.066, 14.173], [4.327, 9.296, 11.721]]}, "run_times": ["melt and quench of 2 cells with the learned potential PET-MAD, 64 runs (169 atoms): 3,645 to 6,798 s each on 4 vCPUs (AMD EPYC).", "r²SCAN relaxation, 128 runs (169 atoms): 113 to 1,267 s each on 16 vCPUs (AMD EPYC, Intel Xeon).", "HSE06 single point, 4 runs (169 atoms): 490 to 841 s each on 16 vCPUs (AMD EPYC, Intel Xeon)."]}